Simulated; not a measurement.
{"formula": "WPt12Al3", "space_group": "P4/mmm", "property": "relaxed structure and formation energy", "method": {"name": "r²SCAN", "program": "our DFT code", "known_error": "On alloys and other crystals with few anions or none in our tests, it missed measured formation enthalpies by 0.05 eV per atom and volumes by 1.5% on average. Its competing phases and elements may have used any of our builds. Put on one zero, their energies agreed within 0.13 meV per atom in nine of ten, but about one magnetic run in fifty ended in another state."}, "notes": ["A learned potential took the relaxation's first steps, and DFT finished it. No distortion of lower symmetry was looked for, except any that an order of spins or orbitals brings, so the crystal may be unstable against one.", "The values with spin–orbit coupling rest on a further run, with no atom moved and the spins started along c. All the others leave it out. In our tests on six compounds, our DFT code and VASP differed by 0.01 eV per atom on average in the coupling's effect on the formation energy.", "The hull is built from a list of measured and predicted phases of these elements, in the same method. Most of those were relaxed by a learned potential and then loosely by DFT, which in a few left the potential's cell as it was.", "In our tests the cohesive energies of 22 transition metals missed by 0.4 eV per atom on average, and a compound carries its elements' errors in proportion.", "The states at the Fermi level are averaged over about 0.1 eV.", "A label such as Pt1 counts that element's sites, in the structure's order.", "The formation energy is relative to bcc W, fcc Pt and fcc Al.", "Our list of phases has no other structure of this formula, so none was compared."], "caution": "Some of these results are doubtful; see the notes after them.", "values": {"formation_energy_eV_per_atom": -0.609, "energy_above_hull_meV_per_atom": 19, "cohesive_energy_eV_per_atom": 6.04, "band_gap_eV": 0.0, "states_at_fermi_level_per_eV_per_atom": 0.49, "unenhanced_sommerfeld_coefficient_mJ_per_K2_per_mol_of_atoms": 1.14, "density_g_per_cm3": 18.14, "volume_Å3_per_atom": 14.91, "magnetic_order": "antiferromagnetic", "kind_of_order_is_decided_in_this_method": false, "net_moment_μB_per_formula_unit": 0.0, "formation_energy_with_spin_orbit_eV_per_atom": -0.583, "band_gap_with_spin_orbit_eV": 0.0, "states_at_fermi_level_with_spin_orbit_per_eV_per_atom": 0.47, "dimensions_of_bonding": 3, "is_polar": false, "nearest_neighbours_Å": {"Pt–Al": 2.66, "Pt–Pt": 2.75, "W–Pt": 2.75}, "neighbours": {"W": "12 Pt (8 at 2.75 and 4 at 2.76 Å) [cuboctahedron]", "Pt1": "8 Pt at 2.75 Å and 4 W at 2.76 Å [cuboctahedron]", "Pt2": "8 Pt at 2.75 Å and 4 Al at 2.76 Å [cuboctahedron]", "Pt3": "4 Al at 2.77 Å and 8 Pt (4 at 2.77 and 4 at 2.78 Å) [cuboctahedron]", "Pt4": "2 W at 2.75 Å, 8 Pt (2 at 2.75, 4 at 2.76 and 2 at 2.77 Å) and 2 Al at 2.90 Å [cuboctahedron]", "Pt5": "4 Al (2 at 2.66 and 2 at 2.75 Å) and 8 Pt (2 at 2.75, 4 at 2.76 and 2 at 2.78 Å) [cuboctahedron]", "Al1 and Al2": "12 Pt at 2.66 to 2.90 Å [cuboctahedron]"}, "shortest_distances_of_other_pairs_Å": {"Al–Al": 3.75, "W–W": 3.91}, "lowest_mixture_of_other_formulas": [{"formula": "Pt3Al", "space_group": "P4/mbm", "share_of_atoms": 0.75, "formation_energy_eV_per_atom": -0.736, "structure_is_from": "the Materials Project"}, {"formula": "WPt4", "space_group": "I4/m", "share_of_atoms": 0.156, "formation_energy_eV_per_atom": -0.276, "structure_is_by_analogy": true}, {"formula": "WPt2", "space_group": "Immm", "share_of_atoms": 0.094, "formation_energy_eV_per_atom": -0.348, "structure_is_from": "the Materials Project"}], "energy_above_that_mixture_meV_per_atom": 19}, "structure": {"cell": {"a": 3.906, "c": 15.633}, "sites": [["W", "1a", 0, 0, 0], ["Pt", "1c", 0.5, 0.5, 0], ["Pt", "1d", 0.5, 0.5, 0.5], ["Pt", "2h", 0.5, 0.5, 0.2495], ["Pt", "4i", 0, 0.5, 0.1234], ["Pt", "4i", 0, 0.5, 0.376], ["Al", "1b", 0, 0, 0.5], ["Al", "2g", 0, 0, 0.2603]], "relaxed_in": "r²SCAN", "before_relaxation": {"source": "a calculated one from the Alexandria database", "space_group": "P4/mmm", "cell": {"a": 3.937, "c": 15.75}, "sites": [["W", "1a", 0, 0, 0], ["Pt", "1c", 0.5, 0.5, 0], ["Pt", "1d", 0.5, 0.5, 0.5], ["Pt", "2h", 0.5, 0.5, 0.2494], ["Pt", "4i", 0, 0.5, 0.1233], ["Pt", "4i", 0, 0.5, 0.376], ["Al", "1b", 0, 0, 0.5], ["Al", "2g", 0, 0, 0.2602]]}}, "notes_on_the_results": {"notes": ["The magnetic order is undecided, since the lowest states are too close to rank with confidence. Only some starts reach its moments, and DFT often gives such a metal moments that the real one lacks, so this one's may not be real."]}, "run_times": {"relaxation_and_ground_state": ["The learned potential PET-MAD, first guess at the structure, which DFT may not use (16 atoms): 13 s on 4 vCPUs (AMD EPYC).", "Our DFT code, r²SCAN single point, 5 runs (16 atoms): from 10 s (243 k-points, light settings) to 13 s (200 k-points, light settings) on 4 vCPUs (AMD EPYC), summing to 60 s.", "Our DFT code, r²SCAN single point, 12 runs: from 14 s (32 atoms, 98 k-points, spin-polarised, light settings) to 4.2 min (32 atoms, 576 k-points, spin-polarised) on 16 vCPUs, summing to 16 min.", "Our DFT code, r²SCAN relaxation (16 atoms, 196 k-points, 5 steps): 16 s on 16 vCPUs (Intel Xeon).", "Our DFT code, r²SCAN single point with band energies (32 atoms, 576 k-points, bands at 77 k-points, spin-polarised): 3.5 min on 16 vCPUs (Intel Xeon).", "Our DFT code, r²SCAN single point with density of states, 2 runs (32 atoms, 64 k-points, 512-point k-mesh for the density of states, spin-polarised): 2.8 to 2.9 min each on 16 vCPUs (Intel Xeon).", "Our DFT code, r²SCAN+SOC single point with density of states (32 atoms, 64 k-points, 512-point k-mesh for the density of states): 5.5 min on 16 vCPUs (Intel Xeon).", "Together these used 8.4 vCPU-hours."]}}